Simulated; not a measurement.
{"formula": "Y2TaMnSi2", "space_group": "P-4m2", "property": "plasma frequency and Fermi velocity", "method": {"name": "r²SCAN", "program": "The DFT code and BoltzTraP2 26.3.1", "known_error": "In our tests on 28 metals, its plasma frequencies missed the measured ones by 13% in the median and were mostly too high, most of all in the magnets Fe and FeSn, at 1.7 and 2.6 times the measured."}, "notes": ["BoltzTraP2 interpolated the bands from 175 irreducible k-points. The sums over the Fermi surface are at 300 K, without spin–orbit coupling. The plasma frequency is Drude's, unscreened. All electrons are taken to have one mean free path λ, which isn't calculated. Correlations that make electrons heavier are left out.", "These are the figures of the magnetic order that is given, and can change much with that order.", "The remaining notes are on the crystal's structure and ground state.", "r²SCAN can give a metal moments that are too large, or that the real one lacks, and can choose the wrong order."], "values": {"plasma_frequency_eV": 2.25, "rms_fermi_velocity_1e5_m_per_s": 2.96, "resistivity_times_mean_free_path_1e-16_ohm_m2": 30.7, "lowest_plasma_frequency_eV": 2.13, "highest_plasma_frequency_eV": 2.31, "resistivity_times_mean_free_path_along_best_axis_1e-16_ohm_m2": 29.4, "resistivity_times_mean_free_path_along_worst_axis_1e-16_ohm_m2": 33.7, "spin_polarisation_of_current_percent": 8}, "structure": {"cell": {"a": 3.971, "c": 7.556}, "sites": [["Y", "2g", 0, 0.5, 0.3463], ["Ta", "1a", 0, 0, 0], ["Mn", "1b", 0.5, 0.5, 0], ["Si", "2g", 0, 0.5, 0.7718]], "relaxed_in": "r²SCAN", "starting_structure": "a calculated one from the Open Quantum Materials Database"}, "ground_state": {"method": "r²SCAN", "program": "dft", "energy_above_hull_meV_per_atom": 62, "magnetic_order": "ferromagnetic"}, "notes_on_the_results": {"notes": ["The plasma frequency is 2.31 eV in the ab plane and 2.13 along c, with a root mean square of 2.25.", "The resistivity times λ is 29.4 × 10⁻¹⁶ Ω m² in the ab plane and 33.7 along c, with a harmonic mean of 30.7.", "The mean plasma frequency is 1.66 eV for the majority spin and 1.53 eV for the minority spin, which add in squares. In these sums the two spins have 0.26 and 0.18 states per eV and atom, with root-mean-square velocities of 2.83 and 3.15 × 10⁵ m/s. With one relaxation time, the current's spin polarisation is 8%, in favour of the majority spin."]}, "run_times": {"this_property": ["r²SCAN single point with band energies, 3 runs (6 atoms, 810 k-points, spin-polarised): from 8 s (bands at 72 k-points) to 17 s (bands at 320 k-points) on 16 vCPUs (AMD EPYC), summing to 36 s.", "BoltzTraP2, band interpolation and Boltzmann transport, 2 runs (6 atoms, 9 bands): 3 s (72 irreducible k-points) and 4 s (175 irreducible k-points) on 4 vCPUs (AMD EPYC).", "Together these used 10 vCPU-minutes."]}}